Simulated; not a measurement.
{"series": "Responses to fields and strains: Fluorite oxides with 2 N on anion sites and 1 anion vacancy, in a cell of 32 formula units, as a (001) film at +2% strain", "what_changes": "the host", "about": "These values are gathered from the members' own records, and the series may have further members that aren't given here. A pair of members is compared in the methods that have both. The methods disagree on it if two put it in opposite orders, each by more than any stated margin, and it's otherwise too close to tell if one is within that margin. Signs are counted likewise. A percentage is null where the mean size is within the margin. Agreement between methods doesn't show that they're right.", "quantities": [{"quantity": "the polar phase's static permittivity normal to the film", "methods_and_checks": ["DFT, for one domain at 0 K, from structures that the learned potential PET-MAD proposed. Each functional has its own relaxations. Against measurements, the static permittivity of stress-free cells in r²SCAN+rVV10 had errors of −31 to +145% (8 values) in HfO2 and its alloys and −11 to +27% (6 values) in ZrO2 and its alloys."], "members": [{"member": "Hf0.5Zr0.5O2", "r²SCAN+rVV10": 25.8, "r²SCAN": 26.9, "PBEsol": 26.8, "LDA": 24.8}, {"member": "HfO2", "r²SCAN+rVV10": 23.3, "r²SCAN": 24.5, "PBEsol": 24.4, "LDA": 22.7}, {"member": "ZrO2", "r²SCAN+rVV10": 29.0, "r²SCAN": 30.1, "PBEsol": 29.8, "LDA": 27.4}], "agreement": {"margin": 0.3, "all methods": {"on_each_member's_sign": {"agree": 3, "disagree": 0}, "on_each_pair's_order": {"agree": 3, "disagree": 0}}, "r²SCAN against r²SCAN+rVV10": {"on_each_member's_sign": {"agree": 3, "disagree": 0}, "on_each_pair's_order": {"agree": 3, "disagree": 0}, "mean_difference": 1.13, "mean_absolute_difference_as_percent_of_the_mean_size": 4.4, "mean_absolute_difference_in_changes_between_members_as_percent_of_their_mean_size": 1.8}, "PBEsol against r²SCAN+rVV10": {"on_each_member's_sign": {"agree": 3, "disagree": 0}, "on_each_pair's_order": {"agree": 3, "disagree": 0}, "mean_difference": 0.967, "mean_absolute_difference_as_percent_of_the_mean_size": 3.7, "mean_absolute_difference_in_changes_between_members_as_percent_of_their_mean_size": 5.3}, "LDA against r²SCAN+rVV10": {"on_each_member's_sign": {"agree": 3, "disagree": 0}, "on_each_pair's_order": {"agree": 3, "disagree": 0}, "mean_difference": -1.07, "mean_absolute_difference_as_percent_of_the_mean_size": 4.1, "mean_absolute_difference_in_changes_between_members_as_percent_of_their_mean_size": 17.5}}}, {"quantity": "the polar phase's e33, in C/m²", "methods_and_checks": ["DFT, for one domain at 0 K, from structures that the learned potential PET-MAD proposed. Each functional has its own relaxations. Signs are for an axis along the polarisation, as counted from the fluorite structure. This quantity wasn't checked against measurements in HfO2 or ZrO2."], "members": [{"member": "Hf0.5Zr0.5O2", "r²SCAN+rVV10": -1.77, "r²SCAN": -1.72, "PBEsol": -1.72, "LDA": -1.79}, {"member": "HfO2", "r²SCAN+rVV10": -1.7, "r²SCAN": -1.7, "PBEsol": -1.66, "LDA": -1.7}, {"member": "ZrO2", "r²SCAN+rVV10": -1.87, "r²SCAN": -1.77, "PBEsol": -1.81, "LDA": -1.94}], "agreement": {"margin": 0.015, "all methods": {"on_each_member's_sign": {"agree": 3, "disagree": 0}, "on_each_pair's_order": {"agree": 3, "disagree": 0}}, "r²SCAN against r²SCAN+rVV10": {"on_each_member's_sign": {"agree": 3, "disagree": 0}, "on_each_pair's_order": {"agree": 3, "disagree": 0}, "mean_difference": 0.05, "mean_absolute_difference_as_percent_of_the_mean_size": 2.8, "mean_absolute_difference_in_changes_between_members_as_percent_of_their_mean_size": 58.8}, "PBEsol against r²SCAN+rVV10": {"on_each_member's_sign": {"agree": 3, "disagree": 0}, "on_each_pair's_order": {"agree": 3, "disagree": 0}, "mean_difference": 0.05, "mean_absolute_difference_as_percent_of_the_mean_size": 2.8, "mean_absolute_difference_in_changes_between_members_as_percent_of_their_mean_size": 11.8}, "LDA against r²SCAN+rVV10": {"on_each_member's_sign": {"agree": 3, "disagree": 0}, "on_each_pair's_order": {"agree": 3, "disagree": 0}, "mean_difference": -0.03, "mean_absolute_difference_as_percent_of_the_mean_size": 1.7, "mean_absolute_difference_in_changes_between_members_as_percent_of_their_mean_size": 41.2}}}, {"quantity": "the polar phase's d33 with its plane clamped, in pm/V", "methods_and_checks": ["DFT, for one domain at 0 K, from structures that the learned potential PET-MAD proposed. Each functional has its own relaxations. Signs are for an axis along the polarisation, as counted from the fluorite structure. This quantity wasn't checked against measurements in HfO2 or ZrO2."], "members": [{"member": "Hf0.5Zr0.5O2", "r²SCAN+rVV10": -4.82, "r²SCAN": -4.69, "PBEsol": -4.88, "LDA": -4.92}, {"member": "HfO2", "r²SCAN+rVV10": -4.46, "r²SCAN": -4.48, "PBEsol": -4.58, "LDA": -4.52}, {"member": "ZrO2", "r²SCAN+rVV10": -5.29, "r²SCAN": -4.98, "PBEsol": -5.31, "LDA": -5.51}], "agreement": {"margin": 0.05, "all methods": {"on_each_member's_sign": {"agree": 3, "disagree": 0}, "on_each_pair's_order": {"agree": 3, "disagree": 0}}, "r²SCAN against r²SCAN+rVV10": {"on_each_member's_sign": {"agree": 3, "disagree": 0}, "on_each_pair's_order": {"agree": 3, "disagree": 0}, "mean_difference": 0.14, "mean_absolute_difference_as_percent_of_the_mean_size": 3.2, "mean_absolute_difference_in_changes_between_members_as_percent_of_their_mean_size": 39.8}, "PBEsol against r²SCAN+rVV10": {"on_each_member's_sign": {"agree": 3, "disagree": 0}, "on_each_pair's_order": {"agree": 3, "disagree": 0}, "mean_difference": -0.0667, "mean_absolute_difference_as_percent_of_the_mean_size": 1.4, "mean_absolute_difference_in_changes_between_members_as_percent_of_their_mean_size": 12.0}, "LDA against r²SCAN+rVV10": {"on_each_member's_sign": {"agree": 3, "disagree": 0}, "on_each_pair's_order": {"agree": 3, "disagree": 0}, "mean_difference": -0.127, "mean_absolute_difference_as_percent_of_the_mean_size": 2.6, "mean_absolute_difference_in_changes_between_members_as_percent_of_their_mean_size": 19.3}}}, {"quantity": "the monoclinic phase's static permittivity normal to the film, with its long axis (when stress-free) in the film's plane and its twofold axis in the film's plane", "methods_and_checks": ["DFT, for one domain at 0 K, from structures that the learned potential PET-MAD proposed. Each functional has its own relaxations. Against measurements, the static permittivity of stress-free cells in r²SCAN+rVV10 had errors of −31 to +145% (8 values) in HfO2 and its alloys and −11 to +27% (6 values) in ZrO2 and its alloys."], "members": [{"member": "Hf0.5Zr0.5O2", "r²SCAN+rVV10": 20.3, "r²SCAN": 20.8, "PBEsol": 21.5, "LDA": 20.4}, {"member": "HfO2", "r²SCAN+rVV10": 19.1, "r²SCAN": 19.6, "PBEsol": 20.3, "LDA": 19.4}, {"member": "ZrO2", "r²SCAN+rVV10": 21.7, "r²SCAN": 22.1, "PBEsol": 22.7, "LDA": 21.4}], "agreement": {"margin": 0.2, "all methods": {"on_each_member's_sign": {"agree": 3, "disagree": 0}, "on_each_pair's_order": {"agree": 3, "disagree": 0}}, "r²SCAN against r²SCAN+rVV10": {"on_each_member's_sign": {"agree": 3, "disagree": 0}, "on_each_pair's_order": {"agree": 3, "disagree": 0}, "mean_difference": 0.467, "mean_absolute_difference_as_percent_of_the_mean_size": 2.3, "mean_absolute_difference_in_changes_between_members_as_percent_of_their_mean_size": 3.8}, "PBEsol against r²SCAN+rVV10": {"on_each_member's_sign": {"agree": 3, "disagree": 0}, "on_each_pair's_order": {"agree": 3, "disagree": 0}, "mean_difference": 1.13, "mean_absolute_difference_as_percent_of_the_mean_size": 5.6, "mean_absolute_difference_in_changes_between_members_as_percent_of_their_mean_size": 7.7}, "LDA against r²SCAN+rVV10": {"on_each_member's_sign": {"agree": 3, "disagree": 0}, "on_each_pair's_order": {"agree": 3, "disagree": 0}, "mean_difference": 0.0333, "mean_absolute_difference_as_percent_of_the_mean_size": 1.1, "mean_absolute_difference_in_changes_between_members_as_percent_of_their_mean_size": 23.1}}}, {"quantity": "the tetragonal phase's static permittivity normal to the film, with its fourfold axis in the film's plane", "methods_and_checks": ["DFT, for one domain at 0 K, from structures that the learned potential PET-MAD proposed. Each functional has its own relaxations. Against measurements, the static permittivity of stress-free cells in r²SCAN+rVV10 had errors of −31 to +145% (8 values) in HfO2 and its alloys and −11 to +27% (6 values) in ZrO2 and its alloys."], "members": [{"member": "HfO2", "note": "In every method the tetragonal cell has distorted with the cell's own period, and only 4 to 7% of the Hf and Zr that could have eight bonds keep them. That can halve its permittivity.", "r²SCAN+rVV10": 34.7, "LDA": 33.2}, {"member": "ZrO2", "note": "In every method the tetragonal cell has distorted with the cell's own period, and only 0% of the Hf and Zr that could have eight bonds keep them. That can halve its permittivity.", "r²SCAN+rVV10": 20.8, "r²SCAN": 21.1, "PBEsol": 21.4, "LDA": 20.2}], "agreement": {"margin": 0.3, "all methods": {"on_each_member's_sign": {"agree": 2, "disagree": 0}, "on_each_pair's_order": {"agree": 1, "disagree": 0}}, "LDA against r²SCAN+rVV10": {"on_each_member's_sign": {"agree": 2, "disagree": 0}, "on_each_pair's_order": {"agree": 1, "disagree": 0}, "mean_difference": -1.05, "mean_absolute_difference_as_percent_of_the_mean_size": 3.8, "mean_absolute_difference_in_changes_between_members_as_percent_of_their_mean_size": 6.5}}}]}